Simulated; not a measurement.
{"formula": "La2Pt3Cu", "space_group": "Fmmm", "property": "optical response and colour of a metal", "method": {"name": "r²SCAN", "program": "dft", "known_error": "In our tests on 21 metals, its reflectance near 633 nm missed the measured one by 4 percentage points in the median, but by 19 to 28 in copper, TiN and AuAl₂, and in an earlier test by 38 in VN."}, "notes": ["The spectrum is that of independent particles, without local fields or spin–orbit coupling. The free electrons' damping isn't calculated, but taken as 0.1 eV. The transitions between bands are smeared by 0.1 eV, and their lifetimes, which would smooth peaks and dips, are left out.", "A reflectance is a flat surface's at normal incidence, and the colour is that of its mirror reflection in daylight. They and ε are means over polarisations. The film is free-standing and has that mean ε, and the sunlight is AM1.5G. The sphere is far smaller than the wavelength, and a value for a range is a mean over photon energy.", "r²SCAN misplaces the f levels of La, so the transitions from or to them are unreliable.", "The lowest plasmon is taken as the first energy at which ε₁ rises through zero with an ε₂ under 2, or under 5 if that zero is sharp. The strongest peak of energy loss can lie far higher. Over 8 eV ε₁ often grazes zero, so the plasmon can be many eV wide, and another zero could have counted. Its energy hasn't been tested against measurement."], "values": {"unscreened_plasma_energy_of_free_electrons_eV": 3.26, "least_unscreened_plasma_energy_over_polarisations_eV": 3.2, "polarisation_of_plasmon_and_onset": "none, as they are those of the mean ε", "lowest_plasmon_eV": 11.76, "interband_onset_eV": null, "reflectance_percent": {"450 nm": 52, "550 nm": 52, "633 nm": 47, "650 nm": 46}, "permittivity_at_633_nm": {"ε1": 14, "ε2": 19}, "interband_ε2": {"0.5 eV": 46, "0.75 eV": 29, "1 eV": 17, "1.25 eV": 9.7, "1.5 eV": 11, "2 eV": 20, "3 eV": 18, "5 eV": 8.4}, "colour_CIELAB": {"L*": 77, "a*": -3, "b*": -1, "C*": 3}, "sunlight_absorbed_by_an_opaque_piece_percent": 50, "daylight_through_a_10_nm_film_percent": 20, "width_of_hyperbolic_range_eV": 0.0, "absorption_of_a_small_sphere_in_water_um2_per_um3": {"400 to 700 nm": 11, "700 to 1350 nm": 6.9}, "mean_interband_ε2_from_800_to_2500_nm": 20}, "structure": {"cell": {"a": 7.821, "b": 8.755, "c": 15.567}, "sites": [["La", "8f", 0.25, 0.25, 0.25], ["La", "8g", 0.249, 0, 0], ["Pt", "8i", 0, 0, 0.1743], ["Pt", "16m", 0, 0.2428, 0.415], ["Cu", "8i", 0, 0, 0.3335]], "relaxed_in": "r²SCAN", "starting_structure": "a calculated one from the Alexandria database"}, "ground_state": {"method": "r²SCAN", "program": "dft", "energy_above_hull_meV_per_atom": 60, "magnetic_order": "none"}, "notes_on_the_results": {"notes": ["The free electrons' plasma energy is 3.26 eV (3.2 along a, 3.2 along b and 3.4 along c). The mean ε₁ first rises through zero at 1.21 eV, but with an ε₂ of 11 that is too damped to count as a plasmon. The lowest zero that is sharp, or has little loss, is the plasmon at 11.76 eV.", "Up to 8 eV, the mean ε₂ of the transitions between bands has a local peak of 24 at 2.3 eV. It is already over 1 at 0.3 eV, the lowest energy that is looked at, so no onset is given. A clear window, in which it stays under 1 just above the plasmon, is looked for only where the plasmon lies under 5 eV.", "At 633 nm, by axis, ε is 13 + 10i along a, 15 + 24i along b and 13 + 23i along c. Depending on the polarisation, it reflects 39% along a, 52% along b and 51% along c, a contrast of 13 points.", "Between 0.5 and 5 eV, a small sphere of it in water absorbs with its most prominent peak at 1.21 eV, where its cross-section for each volume is 9.9 μm² per μm³ and ε is −2.5 + 11i for the polarisation that absorbs most. By 5 eV that cross-section has risen further, to 64. The sphere's plasmon needs ε₁ near −3.5 and a small ε₂.", "From 2.39 eV to 3.43 eV, ε₁ is negative for one polarisation and positive for another, and that is the widest of several such stretches. But to count as hyperbolic it has to be larger in size than ε₂ in both, and no such range is 0.05 eV wide. Within that stretch it comes nearest at 3.01 eV, where ε is 4.1 + 18i along a, −4.2 + 18i along b and −2.4 + 17i along c."]}, "run_times": {"this_property": ["r²SCAN single point with independent-particle optics (12 atoms, 243 k-points, 252 bands, k·p interpolation between the k-points): 8.4 min on 4 vCPUs (Intel Xeon)."]}}